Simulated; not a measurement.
{"step": "AlCl* + H* → Al* + HCl*", "face": "RuAl(110)", "about": "Part of a network of reactions for the thermal atomic layer deposition of RuAl on itself. The slab was cut from the crystal at rev-vdW-DF2's lattice (a = 2.993 Å), and is 6.3 Å thick, with its lowest 50% of atoms held and Al and Ru outermost. In rev-vdW-DF2 its surface energy is 42% above that of the lowest face that was tried, (100), at chemical potentials midway between those of the film's equilibria with its two neighbouring solids. In rev-vdW-DF2's tests of this slab with Cl, CO and an adatom, a finer k-mesh than the energies' moved an energy of adsorption by up to 0.007 eV (0.4%), a wider cell (where the site was the same) by 0.01 eV (0.6%), and more held layers by 0.05 eV (2.7%), where the percentages are of those energies' mean size. The clean slab has no moment in rev-vdW-DF2, but r²SCAN+rVV10 has a magnetic state that is 1 meV an atom lower, which isn't used.", "method": "Plane-wave PAW DFT in our DFT code. rev-vdW-DF2 made the structures and vibrations, from starts that learned potentials proposed, and r²SCAN+rVV10, optB88-vdW and RPBE are single points on those structures. optB88-vdW is close kin to rev-vdW-DF2, so their agreement shows little, and RPBE has no dispersion, so it binds large fragments too weakly. A star marks what is adsorbed. Each fragment is alone in its cell on a clean face, where a film that grows is crowded and rough. Energies are electronic, with no zero-point energy unless they say so. The slab is Al32Ru32, with its lowest 32 atoms held, in a cell of 1.01 nm² by 25 Å, with a dipole correction. Its k-mesh is 2×2 shifted for structures and 3×3 for energies, which are extrapolated from a Gaussian smearing of 0.2 eV. Each energy had a search for lower electronic states. rev-vdW-DF2's also tested for a magnet, and the other methods have spin only where it found one. Wavenumbers are with the slab held still, so by the reduced mass the stretch of a bond to one of its atoms is too low, by up to about half where that atom is much the lighter. Reactants and products are each at their lowest found, and apart, from runs that aren't among those timed here. Atoms count as bonded within 1.22 times the sum of their covalent radii plus 0.1 Å, and hollows of different stacking aren't told apart.", "search": "The learned potential PET-MAD began 36 scans and 80 guesses with the bonds half made, and refined the lowest, which it also tried at 24 other places. Another learned potential climbed from 32 copies of the lowest tops. DFT tried 2 of the lowest paths, and a lower one may exist. Moves between sites and conformers are taken to be faster than the step. One calculator jumped between all these structures, which is the likely cause of any warning on its trajectory's energy.", "known_errors": ["Against 15 barriers of small molecules on Ru, Rh, Ir and NiAl, derived from measurements (three are those of functionals that match molecular beams, one of them RPBE), the mean absolute error was 0.41 eV (46% of the mean size) in rev-vdW-DF2, 0.50 (55%) in r²SCAN+rVV10, 0.35 (39%) in optB88-vdW and 0.16 (18%) in RPBE. On average rev-vdW-DF2 put the 7 from the gas 0.56 eV (77%) too low, the 5 splittings on the surface 0.29 eV (31%) too low and the 3 recombinations 0.28 eV (22%) too high. In rev-vdW-DF2, 29 differences between them of over 0.2 eV (0.87 on average) were 58% off, and 86% had the right sign. So rev-vdW-DF2 missed our pass mark (0.2 eV and 25%, with differences under 50% off and 85% right in sign). RPBE met it. Trends between faces are barely tested. No measured case had a halogen, a precursor or a large ligand, or was on Mo or a silicide.", "In all 26 whole reactions that were checked against tabulated enthalpies (of metal halides, carbonyls and RuO₄), all four methods put the way from the gaseous precursor to the film too far uphill, by a mean 1.6 to 1.9 eV a molecule (47% to 57% of the mean size). Their spread doesn't show this error, and how it's shared among the steps is unknown.", "A random 162 steps were searched again on PET-MAD alone, about three times as hard and from another seed. In rev-vdW-DF2 its top was over 0.1 eV lower (about 14% of a typical barrier) in 24, and that much higher in 11. Only 10 of the lower ones were converged saddles that lead to the products, and those were at most 0.5 eV lower.", "As a test of the program alone, VASP made r²SCAN+rVV10 single points on the same structures for 1099 steps of smaller fragments without spin. Its barriers differed from our DFT code's by a mean 0.004 eV (0.6% of their mean size), and by at most 0.03."], "outcome": "On the lowest proposed path DFT couldn't converge this step's saddle, so the barrier is only an estimate, which may be too high or too low. The top is no stationary point: DFT relaxed it with its reacting coordinates held where PET-MAD's path was highest, and with springs on any other bond within the adsorbate that was about to part. Its distances from the slab were held too, as a first relaxation slid away from that point or was otherwise unsound. ", "reaction_energy_eV": {"rev-vdW-DF2": 1.98, "r²SCAN+rVV10": 2.21, "optB88-vdW": 2.0, "RPBE": 2.2, "range": "0.23 eV, 11% of their mean size (0.23 eV without RPBE)", "signs": "agree"}, "in_rev-vdW-DF2": {"apart": {"AlCl*": "Al to 2 Al and 2 Ru", "H*": "H to 2 Ru", "Al*": "Al to 2 Al and 2 Ru", "HCl*": "Cl to 1 Ru"}, "at_the_top": {"bonds_to_the_slab_Å": {"Al1–Ru(s)": [2.38, 2.38], "Al1–Al(s)": [2.82, 2.82]}, "own_bonds_Å": {"Cl2–H3": 1.28}, "bader_charge_e": 0.98, "bader_charges_e": {"Al1": 0.99, "Cl2": -0.28, "H3": 0.27}, "work_function_eV": {"clean": 4.91, "with_it": 4.6}, "d_band_centre_of_the_bonded_atoms_when_clean_eV": -0.83, "largest_move_of_a_slab_atom_Å": 0.08, "wavenumbers_cm-1": "180i 140i 12i 8 13 147 224 312 2900", "structure_Å": "Al1 0.00 0.00 1.82; Cl2 -0.62 0.75 5.93; H3 0.61 1.12 5.94; Al(s) -1.73 1.22 -0.04; Al(s) 1.73 -1.23 -0.04; Ru(s) -0.90 -1.27 0.02; Ru(s) 0.90 1.27 0.02"}}, "run_times": ["a search for a fragment's poses with the learned potential PET-MAD (66 atoms): 106 s on 16 vCPUs (AMD EPYC).", "a search for a step's saddles with the learned potential PET-MAD (67 atoms): 2,305 s on 16 vCPUs (AMD EPYC).", "rev-vdW-DF2 search for a saddle and its ends in our DFT code, with the learned potential PET-MAD choosing the steps (67 atoms): 955 s on 16 vCPUs (AMD EPYC).", "rev-vdW-DF2 relaxation of a slab in our DFT code (64 atoms): 22 s on 16 vCPUs (AMD EPYC).", "rev-vdW-DF2 single point on a slab in our DFT code, with a search for lower electronic states, 3 runs (64 to 67 atoms): 15 to 615 s each on 16 vCPUs (AMD EPYC, Intel Xeon).", "r²SCAN+rVV10 single point on a slab in our DFT code, with a search for lower electronic states, 2 runs (64 to 67 atoms): 75 to 202 s each on 16 vCPUs (AMD EPYC, Intel Xeon).", "optB88-vdW single point on a slab in our DFT code, with a search for lower electronic states, 2 runs (64 to 67 atoms): 26 to 29 s each on 16 vCPUs (AMD EPYC).", "RPBE single point on a slab in our DFT code, with a search for lower electronic states, 2 runs (64 to 67 atoms): 21 to 24 s each on 16 vCPUs (AMD EPYC).", "searches for saddles and their ends with a learned potential, and not DFT (67 atoms): 27 s on one shared H100.", "rev-vdW-DF2 relaxation of a held top in our DFT code, with the learned potential PET-MAD choosing the steps (67 atoms): 219 s on 16 vCPUs (Intel Xeon).", "rev-vdW-DF2 force constants of an adsorbate by finite differences in our DFT code (67 atoms): 256 s on 16 vCPUs (AMD EPYC)."]}